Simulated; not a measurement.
{"reaction": "RuBr4 → RuBr3 + Br", "what": "Loss of Br from ruthenium tetrabromide as a radical, in the gas", "about": "Each species is calculated as one uncharged molecule in vacuum, in its lowest form found, whatever its form in a real solid, liquid or vapour. Molecules are chosen to fill series, and some have never been made.", "series": ["Loss of Br from MBr4 as a radical, in the gas", "Loss of X from RuX4 as a radical, in the gas", "Loss of Br from RuBrₙ as a radical, in the gas"], "method": {"program": "The DFT code, in Gaussian basis sets, with all electrons and scalar relativity (X2C).", "structures": "Shapes, conformers and spins were searched with the learned potential OrbMol-v2. The lowest few of each spin were then relaxed in PBE0-D3(BJ), which also gave the harmonic vibrations. That used x2c-TZVPPall on C and H, and the energies' basis on other atoms.", "energies": "Single points on those structures, each with a search for lower electronic states, in x2c-TZVPPall (quadruple zeta from K on) with added diffuse functions, and with no counterpoise correction. Open shells are unrestricted, and so is a singlet where that lowers it. Each species has the spin that is lowest in ωB97M-V, which is the main method. ωB97M(2) is a double hybrid. Its second-order term can fail badly for a partly filled d shell, above all in the first row.", "CCSD(T)": "On restricted Hartree–Fock orbitals, in x2c-TZVPPall, plus MP2's change on going to x2c-QZVPPall with added diffuse functions. Hf to Hg instead have cc-pwCVTZ-PP and cc-pwCVQZ-PP, with core potentials. The valence is correlated, with any shells just under it, and the rest is frozen. It isn't extrapolated to a complete basis. Where CCSD(T)'s reference wasn't Hartree–Fock's lowest determinant, both runs of MP2 kept that reference, by maximum overlap. ", "thermal_terms": "An ideal gas at 1 bar, of rigid rotors with PBE0-D3(BJ)'s unscaled harmonic vibrations. The entropy of modes under about 100 cm⁻¹ is damped by Grimme's formula. Only one conformer counts, so entropies and free energies of floppy molecules are rough. All the methods share these terms, and the spin–orbit shift.", "charges_and_bond_orders": "Intrinsic charges and spin populations come from the DFT code's own form of intrinsic atomic orbitals, and bond orders are Wiberg–Mayer indices in similar orbitals.", "spin_orbit_coupling": "Its shift is that of self-consistent two-component PBE0, in a triple-zeta basis with spin–orbit core potentials on heavy atoms. A light degenerate radical has its first-order lowering instead, and a free F, Cl or Br atom has its hydride's shift plus that lowering (an atom's from the DFT code's built-in PBE atom)."}, "check_against_measurements": "This reaction counts as unchecked, as the check had too few cases like it. On 30 measured transition metals' bond enthalpies (nearly all to F, Cl or methyl, and none of them to Zr or Hf), ωB97M-V is off by a mean of 18 kJ/mol (4.8%), and passes the marks that were set beforehand.", "check_of_the_search": "Of 139 random reactions that were searched again, with 2.5 times the effort and other random starts, 0 of 263 species and 2 of 32 saddles came out over 4 kJ/mol lower. The largest fall in a barrier was 41 kJ/mol (13%). The reaction enthalpies moved by a mean of 0.1 kJ/mol (0.04%). That leaves out 1 whose repeat hadn't ended.", "doubts": ["Some of these results are doubtful; see the notes after them."], "products_less_reactants": {"enthalpy_at_298_K_kJ_per_mol": {"ωB97M-V": 180.1, "PBE0-D3(BJ)": 197.3, "r²SCAN-D4": 214.1, "ωB97M(2)": 223.6, "CCSD(T)": 195.7}, "agreement": "The 5 values agree on its sign. They span 44 kJ/mol, or 24% of ωB97M-V's.", "its_parts_kJ_per_mol": {"ωB97M-V electronic energy": 197.5, "spin–orbit shift": -15.6, "PBE0-D3(BJ) zero-point energy": -2.8, "heating to 298 K": 1.0}, "PBE0-D3(BJ)_entropy_at_298_K_J_per_mol_K": 161, "ωB97M-V_Gibbs_energy_at_1_bar_kJ_per_mol": {"298 K": 132, "500 K": 98, "700 K": 64}, "D3(BJ)_dispersion's_part_of_PBE0's_value_kJ_per_mol": 11.7}, "the_broken_bond_in_PBE0-D3(BJ)": {"ligand": "Br", "distances_Å": {"Ru–Br": 2.306}, "bond_order": 0.95, "relaxed_force_constant_N_per_m": 248, "ligand's_intrinsic_charge_e": -0.19, "ligand's_Bader_charge_e": -0.24, "electronic_energy_to_part_the_unrelaxed_fragments_kJ_per_mol": 270, "their_relaxation_afterwards_kJ_per_mol": {"the rest": -56, "the ligand": 0}}, "ceilings_on_the_rate": {"method": "A rough ceiling, as no path was searched: the equilibrium constant, times the rate at which the two products would rejoin if every collision of hard spheres 5 Å across did so, and at most kT/h. A barrier to rejoining, a change of spin or the need to line up makes the real rate lower, perhaps by powers of ten. It's the forward rate alone, in the high-pressure limit, so a small molecule at a reactor's pressure can be far slower, and a surface far faster. The rates aren't checked against measurements, and an error of 10 kJ/mol changes one 8-fold at 300 °C. The methods share their entropies, whose error can be tenfold too, and isn't in the spread.", "200 °C": {"log10_of_the_rate_per_s": {"ωB97M-V": -1.7, "PBE0-D3(BJ)": -3.6, "r²SCAN-D4": -5.4, "ωB97M(2)": -6.5, "CCSD(T)": -3.4}, "spread_across_methods_in_powers_of_ten": 4.8, "in_ωB97M-V": {"set_by": "the products' parting", "ΔH_kJ_per_mol": 180, "log10_of_the_prefactor_of_exp(−ΔH/RT)_per_s": 18.2}}, "300 °C": {"log10_of_the_rate_per_s": {"ωB97M-V": 1.8, "PBE0-D3(BJ)": 0.3, "r²SCAN-D4": -1.3, "ωB97M(2)": -2.1, "CCSD(T)": 0.4}, "spread_across_methods_in_powers_of_ten": 4.0, "in_ωB97M-V": {"set_by": "the products' parting", "ΔH_kJ_per_mol": 179, "log10_of_the_prefactor_of_exp(−ΔH/RT)_per_s": 18.2}}, "400 °C": {"log10_of_the_rate_per_s": {"ωB97M-V": 4.3, "PBE0-D3(BJ)": 2.9, "r²SCAN-D4": 1.6, "ωB97M(2)": 0.9, "CCSD(T)": 3.1}, "spread_across_methods_in_powers_of_ten": 3.4, "in_ωB97M-V": {"set_by": "the products' parting", "ΔH_kJ_per_mol": 179, "log10_of_the_prefactor_of_exp(−ΔH/RT)_per_s": 18.2}}}, "species": [{"species": "RuBr4", "name": "ruthenium tetrabromide", "formula": "Br4Ru", "spin": "singlet", "spins_tried": ["singlet", "triplet", "quintet"], "electronic_energies_of_other_low_spins_over_this_one_kJ_per_mol": {"quintet": {"ωB97M-V": 31.4, "PBE0-D3(BJ)": 8.8, "r²SCAN-D4": -0.4, "ωB97M(2)": 43.5}, "triplet": {"ωB97M-V": 31.1, "PBE0-D3(BJ)": 20.9, "r²SCAN-D4": 19.1, "ωB97M(2)": 37.2}}, "starts_relaxed": {"by the learned potential": 54, "by DFT, until clearly higher": 16}, "in_PBE0-D3(BJ)": {"bonds_to_the_centre": [{"ligand": "Br", "count": 4, "distances_Å": {"Ru–Br": 2.306}, "bond_order": 0.95, "relaxed_force_constant_N_per_m": 248, "ligand's_intrinsic_charge_e": -0.19}], "angles_degrees": {"Br–Ru–Br": [109]}, "centre's_charge_e": {"intrinsic": 0.75, "Bader": 0.98}, "dipole_moment_D": 0.0, "highest_filled_level_eV": -7.44, "orbital_gap_eV": 3.12, "zero_point_energy_kJ_per_mol": 9.1, "entropy_at_298_K_J_per_mol_K": 396, "strongest_harmonic_infrared_bands_[cm⁻¹,km/mol]": [[323, 109]], "atoms_Å": "Ru 0.000 0.000 0.000; Br -0.555 1.736 -1.413; Br -1.050 0.297 2.031; Br 2.284 -0.035 0.313; Br -0.678 -1.998 -0.932"}}, {"species": "RuBr3", "name": "ruthenium tribromide", "formula": "Br3Ru", "spin": "quartet", "⟨S²⟩_in_ωB97M-V": 3.775, "spins_tried": ["doublet", "quartet", "sextet"], "electronic_energies_of_other_low_spins_over_this_one_kJ_per_mol": {"sextet": {"ωB97M-V": 31.3, "PBE0-D3(BJ)": 20.9, "r²SCAN-D4": 22.3, "ωB97M(2)": 35.6}, "doublet": {"ωB97M-V": 42.1, "PBE0-D3(BJ)": 44.6, "r²SCAN-D4": 48.5, "ωB97M(2)": 38.1}}, "starts_relaxed": {"by the learned potential": 54, "by DFT, until clearly higher": 15}, "in_PBE0-D3(BJ)": {"bonds_to_the_centre": [{"ligand": "Br", "count": 2, "distances_Å": {"Ru–Br": 2.34}, "bond_order": 0.89, "relaxed_force_constant_N_per_m": 218, "ligand's_intrinsic_charge_e": -0.32}, {"ligand": "Br", "count": 1, "distances_Å": {"Ru–Br": 2.303}, "bond_order": 1.08, "relaxed_force_constant_N_per_m": 232, "ligand's_intrinsic_charge_e": -0.17}], "angles_degrees": {"Br–Ru–Br": [105, 149]}, "centre's_charge_e": {"intrinsic": 0.81, "Bader": 0.96}, "centre's_intrinsic_spin_population": 2.42, "dipole_moment_D": 0.24, "highest_filled_level_eV": -7.73, "orbital_gap_eV": 3.09, "zero_point_energy_kJ_per_mol": 6.3, "entropy_at_298_K_J_per_mol_K": 381, "strongest_harmonic_infrared_bands_[cm⁻¹,km/mol]": [[305, 27], [330, 82]], "atoms_Å": "Ru 0.000 0.000 0.000; Br 1.275 -0.819 -1.783; Br 0.034 2.292 -0.231; Br -1.293 -0.408 1.907"}}, {"species": "Br", "name": "bromine atom", "formula": "Br", "smiles": "[Br]", "spin": "doublet", "⟨S²⟩_in_ωB97M-V": 0.752}], "notes_on_the_results": {"doubts": ["The DFT code warned of RuBr3 in CCSD(T) (reference not lowest), so that method's value is less sure."]}, "run_times": ["search over shapes, conformers and spins, with the learned potential OrbMol-v2, 2 runs (4 to 5 atoms): 30 to 42 s each on 4 vCPUs (AMD EPYC).", "PBE0-D3(BJ) relaxations and vibrations, in the DFT code (5 atoms): 10,010 s on 8 vCPUs (AMD EPYC).", "single points in four functionals, with PBE0's charges and bond orders, in the DFT code, 3 runs (5 atoms): 197 to 684 s each on 8 vCPUs (AMD EPYC).", "PBE0-D3(BJ) relaxations and vibrations, in the DFT code, 2 runs (1 to 4 atoms): 7 to 9,921 s each on 4 vCPUs (AMD EPYC, Intel Xeon).", "single points in four functionals, with PBE0's charges and bond orders, in the DFT code, 4 runs (1 to 4 atoms): 12 to 493 s each on 4 vCPUs (AMD EPYC, Intel Xeon).", "PBE0 single points without and with spin–orbit coupling, in the DFT code, 3 runs (2 to 5 atoms): 3 to 125 s each on 4 vCPUs (AMD EPYC).", "CCSD(T) in a triple-zeta basis, and MP2 in a quadruple-zeta one, in the DFT code, 3 runs (4 to 5 atoms): 172 to 934 s each on 16 vCPUs (AMD EPYC, Intel Xeon).", "CCSD(T) in a triple-zeta basis, and MP2 in a quadruple-zeta one, in the DFT code (1 atoms): 4 s on 4 vCPUs (AMD EPYC).", "PBE0-D3(BJ) single points of the two unrelaxed fragments, in the DFT code (4 atoms): 65 s on 4 vCPUs (AMD EPYC)."]}